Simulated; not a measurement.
{"formula": "BaSbSe2F", "space_group": "P-1", "property": "Mössbauer parameters", "of": {"nucleus": "121Sb"}, "method": {"name": "r²SCAN+rVV10", "program": "dft", "known_error": "In our tests its isomer shifts missed 16 measured ones by 0.5 mm/s on average, and its quadrupole couplings missed 83 measured ones of various elements, three of them Sb's, by 10% in the median."}, "notes": ["The parameters are for atoms at rest. Velocities are for the γ ray of 37.13 keV. The coupling is eQVzz, for the ground level's tabulated quadrupole moment Q of −543 mb (Stone, IAEA, INDC(NDS)-0833, 2021). A site's number counts its element's sites in the structure's order.", "The isomer shift is against InSb, from the density at the nucleus by a straight line that is fitted to the measured shifts of 16 sites. In our tests that line put InSb itself at +0.47 mm/s, and not at zero. How well it ranks similar crystals hasn't been tested.", "Spin–orbit coupling is left out, which can move the gradients at and beside Sb. In our tests it moved some heavy elements' by next to nothing, and Bi's in Bi₂Se₃ by over half.", "The remaining notes are on the crystal's structure and ground state.", "The gap in r²SCAN+rVV10 is typically 20 to 30% too narrow, by our tests."], "values": {"sites": {"Sb1": {"isomer_shift_mm_per_s": -3.88, "quadrupole_coupling_mm_per_s": 11.17, "Vzz_1e21_V_per_m2": -25.5, "asymmetry": 0.34, "Vzz_axis": "at 39° to its shortest bond (to Se)"}, "Sb2": {"isomer_shift_mm_per_s": -3.99, "quadrupole_coupling_mm_per_s": 11.24, "Vzz_1e21_V_per_m2": -25.6, "asymmetry": 0.38, "Vzz_axis": "at 37° to its shortest bond (to Se)"}}, "mean_isomer_shift_mm_per_s": -3.94}, "structure": {"cell": {"a": 6.23, "b": 6.332, "c": 13.815, "alpha": 85.1, "beta": 85.35, "gamma": 89.83}, "sites": [["Ba", "2i", 0.228, 0.476, 0.1078], ["Ba", "2i", 0.272, 0.0154, 0.8935], ["Sb", "2i", 0.2351, 0.9694, 0.3745], ["Sb", "2i", 0.2696, 0.621, 0.6253], ["Se", "2i", 0.1554, 0.3748, 0.3823], ["Se", "2i", 0.2114, 0.957, 0.1945], ["Se", "2i", 0.2876, 0.5282, 0.8044], ["Se", "2i", 0.3372, 0.03, 0.6284], ["F", "2i", -0.0001, 0.7511, 0.0016], ["F", "2i", 0.5003, 0.746, 0.0018]], "relaxed_in": "r²SCAN+rVV10", "starting_structure": "a measured one from the Crystallography Open Database"}, "ground_state": {"method": "r²SCAN+rVV10", "program": "dft", "energy_above_hull_meV_per_atom": 0, "magnetic_order": "none"}, "notes_on_the_results": {"notes": ["By Löwdin's projections, Sb1's valence shell holds 1.80 s and 2.59 p electrons, of which the p orbital along the axis of Vzz holds 1.03 electrons, and the two across it 0.78 each on average; Sb2's valence shell holds 1.80 s and 2.58 p electrons, of which the p orbital along the axis of Vzz holds 1.03 electrons, and the two across it 0.78 each on average. These counts move charge from anions to cations, so they compare only between sites with like neighbours, and to about 0.03 electron. In our tests such counts followed large changes of a gradient, but not always those of about 10%. In a few test crystals an s electron was worth about −19 mm/s of shift, and a p electron +1."]}, "run_times": {"this_property": ["r²SCAN+rVV10 single point with electric field gradients (20 atoms, 72 k-points): 21 s on 16 vCPUs (AMD EPYC).", "r²SCAN+rVV10 single point (20 atoms, 72 k-points): 37 s on 16 vCPUs (AMD EPYC).", "Together these used 15 vCPU-minutes."]}}